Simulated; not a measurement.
{"formula": "Dy3FeGaSe7", "space_group": "P6_3", "property": "refractive index and optical absorption", "method": {"name": "r²SCAN by independent particles, moved to HSE06's gap, without excitons, local fields, phonons or spin–orbit coupling", "program": "our DFT code", "known_error": "We have no test on magnets or with 4f electrons held in the core, and in our tests on 54 other crystals with direct gaps over 1.2 eV, it missed the refractive index measured below the gap by 3% on average."}, "notes": ["HSE06 can open a false gap in a magnetic chalcogenide, pnictide or intermetallic compound of V, Cr, Fe, Co or Ni that is really a metal, or make a real gap far too wide: in one of our tests three times the measured one.", "The onsets share the error of HSE06's gap. In our tests on 44 magnetic insulators of 3d metals, HSE06 missed the measured gap, mostly an edge of absorption, by 0.7 eV on average, and was usually too wide.", "The remaining notes are on the crystal's structure and ground state.", "Dy is calculated as trivalent, with its 4f electrons held in the core, so their moment and levels are left out. Its PAW file is pslibrary's, regenerated with an added f projector that was set by agreement with VASP.", "r²SCAN can choose the wrong magnetic order, or give one to a crystal that really has none."], "caution": "Some of these results are doubtful; see the notes after them.", "values": {"refractive_index_at_long_wavelengths": 2.61, "electronic_permittivity": 6.8, "refractive_index_at_589_nm": 2.76, "refractive_index_at_589_nm_by_polarisation": {"across c": 2.74, "along c": 2.8}, "birefringence_at_long_wavelengths": 0.053, "birefringence_at_589_nm": 0.078, "abbe_number": null, "onset_of_direct_absorption_at_1_per_μm_eV": 2.55, "onset_above_band_gap_eV": 0.22, "onset_of_direct_absorption_at_10_per_μm_eV": 3.19, "direct_absorption_at_589_nm_per_μm": 0, "efficiency_of_an_ideal_solar_cell_0.5_μm_thick_by_direct_absorption_percent": 8.4}, "structure": {"cell": {"a": 10.021, "c": 6.445}, "sites": [["Dy", "6c", 0.1575, 0.3766, 0], ["Fe", "2a", 0, 0, 0.3306], ["Ga", "2b", "1/3", "2/3", 0.422], ["Se", "2b", "1/3", "2/3", 0.7917], ["Se", "6c", 0.0853, 0.5653, 0.2644], ["Se", "6c", 0.1065, 0.2415, 0.5894]], "relaxed_in": "r²SCAN", "starting_structure": "a measured one from the Crystallography Open Database"}, "ground_state": {"method": "r²SCAN", "program": "our DFT code", "energy_above_hull_meV_per_atom": 37, "magnetic_order_without_4f_moments": "antiferromagnetic"}, "notes_on_the_results": {"notes": ["Every transition is moved up by 1.62 eV, which makes the least direct gap 2.48 eV, as in HSE06. The band gap in HSE06 is 2.33 eV, and without phonons nothing is absorbed between the two.", "The transition across r²SCAN's least direct gap, at M, is forbidden or nearly so: its Kane energy 2|p|²/m is under 0.01 eV. The first transition at that point whose mean Kane energy is 1 eV or more lies 2.56 eV higher.", "Some polarisation reaches 1 per μm at 2.53 eV, and each has done so by 2.61 eV. But they don't all reach it at once until 2.90 eV. By axis, it is first reached at 2.54 eV across c and 2.61 eV along c.", "Up to 9 eV, the mean ε₂, smoothed by 0.1 eV, has peaks of 1.9 at 3.3 eV and 11 at 7.0 eV.", "The mean index rises by 0.1758 from 656 to 486 nm, for an Abbe number of 10.0, which doesn't count, since the crystal absorbs at or near those wavelengths.", "Sunlight (AM1.5G) offers 8.4 mA/cm² above the band gap of 2.33 eV, of which a film 500 nm thick on a mirror, with no reflection at its front, absorbs 4.5 by direct transitions. With only the radiative loss of a perfect absorber with that gap, a film's efficiency would be 8.4%. That is as uncertain as the absorption near the edge.", "The shift exceeds the gap that it corrects, so the strength of the absorption near the edge is uncertain. Where that absorption is strong, the index is uncertain too, even at long wavelengths. In a magnet one shift for all transitions is crude, and those within an ion's own shell, which colour many such crystals, are missing. Its magnetic order, with its orbitals, has less symmetry than the given structure, and so adds to any difference between polarisations. Domains, or warmth, would average that part out. The 4f electrons of Dy are held in the core, so every transition from or to them is missing, and the real crystal can absorb light below these onsets.", "The order of its spins splits polarisations that the given structure makes alike, so the spread of the onsets is unsure, and the birefringence may owe something to that order.", "The remaining notes are on the crystal's structure and ground state.", "A distortion to a lower symmetry strains the crystal by up to 0.5% and shifts atoms by up to 0.04 Å, which is averaged out in the structure that is given.", "Without a U, the gap in r²SCAN of a compound with moments on an open d shell can be several times too narrow."]}, "run_times": {"this_property": ["Our DFT code, HSE06 single point with band energies (24 atoms, 18 k-points, bands at 7 k-points, spin-polarised): 29 min on 32 vCPUs (AMD EPYC).", "Our DFT code, r²SCAN single point with independent-particle optics (24 atoms, 80 k-points, 318 bands, k·p interpolation between the k-points, spin-polarised): 6.5 min on 16 vCPUs (AMD EPYC).", "Our DFT code, r²SCAN single point with independent-particle optics (24 atoms, 80 k-points, 1 k-point for the optics, 75 empty bands, spin-polarised): 6.8 min on 16 vCPUs (AMD EPYC).", "Together these used 19 vCPU-hours."]}}